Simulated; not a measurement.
{"formula": "Sn", "space_group": "Fd-3m", "property": "the optical frequencies, with the atoms that move in each", "method": {"name": "lattice dynamics at Γ, starting from the crystal as relaxed in PBE+D3", "program": "our DFT code", "run_in": "PBE+D3", "as_run": ["Our DFT code calculated the vibrations at Γ by perturbation theory in PBE+D3, for the relaxed crystal."], "in_general": "The harmonic frequencies at the zone centre of the primitive cell are calculated in the ground state's own method and magnetic order, for a metal or an insulator. They leave out the longitudinal shift, anharmonicity and the rest of the zone, so they can't show that a crystal is stable. Against 15 or more crystals' measurements, r²SCAN's and HSE06's highest frequency was typically 2 or 3% off, more if soft. Our DFT code gives the force constants, or VASP the forces on displaced atoms, from which our own scripts take them. The scripts impose the crystal's symmetry and the acoustic sum rule, and find the modes."}, "notes": ["Our DFT code calculated the vibrations at Γ by perturbation theory in PBE+D3, for the relaxed crystal."], "values": {"lowest_optical_vibration_at_Γ_in_cm⁻¹": 180, "highest_vibration_at_Γ_without_the_longitudinal_shift_in_cm⁻¹": 180}, "structure": {"origin_choice": 2, "cell": {"a": 6.572}, "sites": [["Sn", "8a", 0.125, 0.125, 0.125]], "relaxed_in": "PBE+D3", "starting_structure": "a measured one from the Crystallography Open Database"}, "notes_on_the_results": {"notes": ["Optical vibrations at Γ in cm⁻¹: 180 (×3).", "The root mean square of all the frequencies at Γ, with the three acoustic ones as zero, is 127 cm⁻¹."]}, "run_times": {"this_calculation": ["Our DFT code, PBE+D3 DFPT Γ-point phonons with their ground state (2 atoms, 14×14×14 k-mesh): 42 s on 4 vCPUs (Intel Xeon)."]}}